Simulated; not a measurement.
{"formula": "SrMgSbF", "space_group": "P4/nmm", "property": "band gap under pressure", "method": {"name": "r²SCAN, from cells of slightly less and more volume with the shape and atoms relaxed, at 0 K", "program": "dft", "known_error": "In our tests of r²SCAN on nine mostly stiff crystals without moments, the gap's dE/d ln V was on average 1.0 eV from the measured one and its dE/dP 7 meV per GPa, though a soft crystal's error per GPa can be many times that."}, "notes": ["The slopes leave out spin–orbit coupling, which can change them.", "The remaining notes are on the crystal's structure and ground state.", "The gap in r²SCAN is typically 20 to 30% too narrow, by our tests.", "With spin–orbit coupling a gap in r²SCAN is usually too narrow, so it needn't be nearer the real one than the gap without."], "caution": "Some of these results are doubtful; see the notes after them.", "values": {"gap_slope_with_pressure_meV_per_GPa": -9.0, "gap_slope_with_log_volume_eV": 0.41, "least_direct_gap_slope_with_log_volume_eV": 0.54, "hydrostatic_bulk_modulus_GPa": 45.4}, "structure": {"origin_choice": 2, "cell": {"a": 4.467, "c": 9.442}, "sites": [["Sr", "2c", 0.25, 0.25, 0.3725], ["Mg", "2a", 0.75, 0.25, 0], ["Sb", "2c", 0.25, 0.25, 0.8121], ["F", "2b", 0.75, 0.25, 0.5]], "relaxed_in": "r²SCAN", "starting_structure": "a calculated one from the Alexandria database"}, "ground_state": {"method": "r²SCAN", "program": "dft", "energy_above_hull_meV_per_atom": 24, "band_gap_eV": 1.54, "band_gap_with_spin_orbit_eV": 1.37, "magnetic_order": "none"}, "notes_on_the_results": {"notes": ["With 2% less and more volume (steps of 0.02 in ln V), and the shape and atoms relaxed, the pressure changes by +0.95 and −0.87 GPa, which is a bulk modulus of 45.4 GPa. Each 1% of volume changes a by 0.27% and c by 0.47%.", "The r²SCAN gap changes by −8 meV when squeezed and by +8 meV when stretched, so dE/d ln V is 0.41 eV and dE/dP is −9.0 meV per GPa.", "The least direct gap changes by −11 meV when squeezed and by +10 meV when stretched, so its dE/d ln V is 0.54 eV and its dE/dP is −11.9 meV per GPa.", "A slope of under 1 eV in the volume is within the method's error, so even its sign is unsure."]}, "run_times": {"this_property": ["r²SCAN relaxation in a fixed cell, 5 runs (8 atoms, 196 k-points): from 12 s (1 step) to 22 s (4 steps) on 4 vCPUs (AMD EPYC), summing to 85 s.", "r²SCAN single point with band energies, 3 runs (8 atoms, 75 k-points, bands at 32 k-points): 9 s each on 4 vCPUs (AMD EPYC), summing to 27 s.", "Together these used 7.5 vCPU-minutes."]}}